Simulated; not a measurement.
{"series": "Ge on Al in InAlP₂", "what_changes": "the dopant's concentration, and with it the shape of its ordered array", "about": "These values are gathered from the members' own records, and the series may have further members that aren't given here. A pair of members is compared in the methods that have both. The methods disagree on it if two put it in opposite orders, each by more than any stated margin, and it's otherwise too close to tell if one is within that margin. Signs are counted likewise. A percentage is null where the mean size is within the margin. Agreement between methods doesn't show that they're right.", "quantities": [{"quantity": "free electrons for each dopant, with holes negative", "methods_and_checks": ["Plane-wave PAW calculations in VASP 6.6.1 (our patched build) of ordered supercells with the undoped lattice, on r²SCAN's structures (with rVV10 in a layered host), with no spin–orbit coupling. Our own script unfolds their bands onto the host's."], "members": [{"member": "3.12% of the Al sites (3.4×10²⁰ cm⁻³)", "note": "In r²SCAN, TASK and LAK it has a moment. In r²SCAN, TASK and LAK other states lie between the host's edges, so the cell's own gap is narrower. In TASK the conduction edge is another state than in the other methods.", "r²SCAN": 0.0, "TASK": 0.0, "LAK": 0.0}, {"member": "6.25% of the Al sites (6.8×10²⁰ cm⁻³)", "note": "In r²SCAN, TASK and LAK it has a moment. In r²SCAN, TASK and LAK other states lie between the host's edges, so the cell's own gap is narrower. In TASK the conduction edge is another state than in the other methods.", "r²SCAN": 0.0, "TASK": 0.0, "LAK": 0.0}, {"member": "12.5% of the Al sites (1.4×10²¹ cm⁻³)", "note": "In HSE06, r²SCAN, TASK and LAK it has a moment. In HSE06, r²SCAN, TASK and LAK other states lie between the host's edges, so the cell's own gap is narrower. In TASK the conduction edge is another state than in the other methods.", "HSE06": 0.0, "r²SCAN": 0.0, "TASK": 0.0, "LAK": 0.0}], "agreement": {"margin": 0.15, "all methods": {"on_each_member's_sign": {"agree": 0, "disagree": 0, "too_close_to_tell": 3}, "on_each_pair's_order": {"agree": 0, "disagree": 0, "too_close_to_tell": 3}}, "TASK against r²SCAN": {"on_each_member's_sign": {"agree": 0, "disagree": 0, "too_close_to_tell": 3}, "on_each_pair's_order": {"agree": 0, "disagree": 0, "too_close_to_tell": 3}, "mean_difference": 0.0, "mean_absolute_difference_as_percent_of_the_mean_size": null, "mean_absolute_difference_in_changes_between_members_as_percent_of_their_mean_size": null}, "LAK against r²SCAN": {"on_each_member's_sign": {"agree": 0, "disagree": 0, "too_close_to_tell": 3}, "on_each_pair's_order": {"agree": 0, "disagree": 0, "too_close_to_tell": 3}, "mean_difference": 0.0, "mean_absolute_difference_as_percent_of_the_mean_size": null, "mean_absolute_difference_in_changes_between_members_as_percent_of_their_mean_size": null}}}, {"quantity": "the gap between the cell's own filled and empty bands, at the undoped lattice, in eV", "methods_and_checks": ["Plane-wave PAW calculations in VASP 6.6.1 (our patched build) of ordered supercells with the undoped lattice, on r²SCAN's structures (with rVV10 in a layered host), with no spin–orbit coupling. Our own script unfolds their bands onto the host's. It's over the k-points that were run, and counts the dopant's own bands. It's negative where they overlap, and isn't given where the carriers are clearly free or a band is partly filled. "], "members": [{"member": "3.12% of the Al sites (3.4×10²⁰ cm⁻³)", "note": "In r²SCAN, TASK and LAK it has a moment. In r²SCAN, TASK and LAK other states lie between the host's edges, so the cell's own gap is narrower. In TASK the conduction edge is another state than in the other methods.", "r²SCAN": -0.009, "TASK": 0.182, "LAK": 0.183}, {"member": "6.25% of the Al sites (6.8×10²⁰ cm⁻³)", "note": "In r²SCAN, TASK and LAK it has a moment. In r²SCAN, TASK and LAK other states lie between the host's edges, so the cell's own gap is narrower. In TASK the conduction edge is another state than in the other methods.", "r²SCAN": 0.036, "TASK": 0.209, "LAK": 0.204}, {"member": "12.5% of the Al sites (1.4×10²¹ cm⁻³)", "note": "In HSE06, r²SCAN, TASK and LAK it has a moment. In HSE06, r²SCAN, TASK and LAK other states lie between the host's edges, so the cell's own gap is narrower. In TASK the conduction edge is another state than in the other methods.", "HSE06": 0.132, "r²SCAN": -0.147, "TASK": 0.07, "LAK": 0.044}], "agreement": {"margin": 0.01, "all methods": {"on_each_member's_sign": {"agree": 1, "disagree": 1, "too_close_to_tell": 1}, "on_each_pair's_order": {"agree": 3, "disagree": 0}}, "TASK against r²SCAN": {"on_each_member's_sign": {"agree": 1, "disagree": 1, "too_close_to_tell": 1}, "on_each_pair's_order": {"agree": 3, "disagree": 0}, "mean_difference": 0.194, "mean_absolute_difference_as_percent_of_the_mean_size": 302.6, "mean_absolute_difference_in_changes_between_members_as_percent_of_their_mean_size": 24.0}, "LAK against r²SCAN": {"on_each_member's_sign": {"agree": 1, "disagree": 1, "too_close_to_tell": 1}, "on_each_pair's_order": {"agree": 3, "disagree": 0}, "mean_difference": 0.184, "mean_absolute_difference_as_percent_of_the_mean_size": 287.0, "mean_absolute_difference_in_changes_between_members_as_percent_of_their_mean_size": 13.1}}}, {"quantity": "the change in the gap between the host's band edges, at the undoped lattice, in eV", "methods_and_checks": ["Plane-wave PAW calculations in VASP 6.6.1 (our patched build) of ordered supercells with the undoped lattice, on r²SCAN's structures (with rVV10 in a layered host), with no spin–orbit coupling. Our own script unfolds their bands onto the host's. None of these functionals has the carriers' dynamical screening, which narrows a real doped crystal's gap, and only the hybrid has part of their exchange. The gap's narrowing by carriers missed our check: for Si in β-Ga₂O₃ and Zn in GaAs, HSE06 gave only about 12% of that inferred from measurements, and the meta-GGAs about 5%. For 11 isovalent dopants in tetrahedral hosts and In₂O₃, HSE06's change of gap, with the lattice free, always had the measured sign, and a median error of 0.02 eV, or 18% (15 to 34% in the meta-GGAs). It missed our check on the differences between one host's dopants. The array's shape matters. For 147 dopants in two shapes of cell, scaled to one concentration, r²SCAN's change of gap differed by a median of 0.012 eV (28% of it), and for one in ten by over 0.04 eV, or more than its own size. The edges are the host's own, at Γ and at M, and each is the mean of any states that the dopant splits, at one k-point of the cell. Its own states, a split-off one or another valley may lie further into the gap."], "members": [{"member": "3.12% of the Al sites (3.4×10²⁰ cm⁻³)", "note": "In r²SCAN, TASK and LAK it has a moment. In r²SCAN, TASK and LAK other states lie between the host's edges, so the cell's own gap is narrower. In TASK the conduction edge is another state than in the other methods.", "r²SCAN": -0.003, "TASK": 0.018, "LAK": -0.004}, {"member": "6.25% of the Al sites (6.8×10²⁰ cm⁻³)", "note": "In r²SCAN, TASK and LAK it has a moment. In r²SCAN, TASK and LAK other states lie between the host's edges, so the cell's own gap is narrower. In TASK the conduction edge is another state than in the other methods.", "r²SCAN": -0.006, "TASK": 0.033, "LAK": -0.01}, {"member": "12.5% of the Al sites (1.4×10²¹ cm⁻³)", "note": "In HSE06, r²SCAN, TASK and LAK it has a moment. In HSE06, r²SCAN, TASK and LAK other states lie between the host's edges, so the cell's own gap is narrower. In TASK the conduction edge is another state than in the other methods.", "HSE06": -0.009, "r²SCAN": -0.009, "TASK": 0.061, "LAK": -0.016}], "agreement": {"margin": 0.01, "all methods": {"on_each_member's_sign": {"agree": 0, "disagree": 1, "too_close_to_tell": 2}, "on_each_pair's_order": {"agree": 0, "disagree": 1, "too_close_to_tell": 2}}, "TASK against r²SCAN": {"on_each_member's_sign": {"agree": 0, "disagree": 0, "too_close_to_tell": 3}, "on_each_pair's_order": {"agree": 0, "disagree": 0, "too_close_to_tell": 3}, "mean_difference": 0.0433, "mean_absolute_difference_as_percent_of_the_mean_size": null, "mean_absolute_difference_in_changes_between_members_as_percent_of_their_mean_size": null}, "LAK against r²SCAN": {"on_each_member's_sign": {"agree": 0, "disagree": 0, "too_close_to_tell": 3}, "on_each_pair's_order": {"agree": 0, "disagree": 0, "too_close_to_tell": 3}, "mean_difference": -0.004, "mean_absolute_difference_as_percent_of_the_mean_size": null, "mean_absolute_difference_in_changes_between_members_as_percent_of_their_mean_size": null}}}, {"quantity": "the change in the gap once the lattice is free, in eV", "methods_and_checks": ["Plane-wave PAW calculations in VASP 6.6.1 (our patched build) of ordered supercells with the undoped lattice, on r²SCAN's structures (with rVV10 in a layered host), with no spin–orbit coupling. Our own script unfolds their bands onto the host's. None of these functionals has the carriers' dynamical screening, which narrows a real doped crystal's gap, and only the hybrid has part of their exchange. The gap's narrowing by carriers missed our check: for Si in β-Ga₂O₃ and Zn in GaAs, HSE06 gave only about 12% of that inferred from measurements, and the meta-GGAs about 5%. For 11 isovalent dopants in tetrahedral hosts and In₂O₃, HSE06's change of gap, with the lattice free, always had the measured sign, and a median error of 0.02 eV, or 18% (15 to 34% in the meta-GGAs). It missed our check on the differences between one host's dopants. The array's shape matters. For 147 dopants in two shapes of cell, scaled to one concentration, r²SCAN's change of gap differed by a median of 0.012 eV (28% of it), and for one in ten by over 0.04 eV, or more than its own size. The edges are the host's own, at Γ and at M, and each is the mean of any states that the dopant splits, at one k-point of the cell. Its own states, a split-off one or another valley may lie further into the gap. To that is added the undoped host's change of gap, in r²SCAN, under the strain that would free the doped cell."], "members": [{"member": "3.12% of the Al sites (3.4×10²⁰ cm⁻³)", "note": "In r²SCAN, TASK and LAK it has a moment. In r²SCAN, TASK and LAK other states lie between the host's edges, so the cell's own gap is narrower. In TASK the conduction edge is another state than in the other methods.", "r²SCAN": 0.003, "LAK": 0.002}, {"member": "6.25% of the Al sites (6.8×10²⁰ cm⁻³)", "note": "In r²SCAN, TASK and LAK it has a moment. In r²SCAN, TASK and LAK other states lie between the host's edges, so the cell's own gap is narrower. In TASK the conduction edge is another state than in the other methods.", "r²SCAN": 0.006, "LAK": 0.002}, {"member": "12.5% of the Al sites (1.4×10²¹ cm⁻³)", "note": "In HSE06, r²SCAN, TASK and LAK it has a moment. In HSE06, r²SCAN, TASK and LAK other states lie between the host's edges, so the cell's own gap is narrower. In TASK the conduction edge is another state than in the other methods.", "HSE06": 0.015, "r²SCAN": 0.015, "LAK": 0.009}], "agreement": {"margin": 0.01, "all methods": {"on_each_member's_sign": {"agree": 0, "disagree": 0, "too_close_to_tell": 3}, "on_each_pair's_order": {"agree": 0, "disagree": 0, "too_close_to_tell": 3}}, "LAK against r²SCAN": {"on_each_member's_sign": {"agree": 0, "disagree": 0, "too_close_to_tell": 3}, "on_each_pair's_order": {"agree": 0, "disagree": 0, "too_close_to_tell": 3}, "mean_difference": -0.00367, "mean_absolute_difference_as_percent_of_the_mean_size": null, "mean_absolute_difference_in_changes_between_members_as_percent_of_their_mean_size": null}}}, {"quantity": "the lattice's mean linear strain over the dopants' density, in Å³", "methods_and_checks": ["r²SCAN in VASP 6.6.1 (our patched build): the stress of an ordered supercell, relaxed at the undoped lattice, over the host's stiffness. Against measured lattices, for 17 dopants in Si, Ge, diamond, GaAs, GaSb and two oxides, the median error in the strain over the dopants' density was 0.25 Å³, or 9%, with every sign right, which passed our check. In those oxides, Nb's in SrTiO₃ was 1% too large, and Sn's in In₂O₃ 37% too small. It has no layered host."], "members": [{"member": "3.12% of the Al sites (3.4×10²⁰ cm⁻³)", "note": "In r²SCAN, TASK and LAK it has a moment. In r²SCAN, TASK and LAK other states lie between the host's edges, so the cell's own gap is narrower. In TASK the conduction edge is another state than in the other methods.", "r²SCAN": 1.9}, {"member": "6.25% of the Al sites (6.8×10²⁰ cm⁻³)", "note": "In r²SCAN, TASK and LAK it has a moment. In r²SCAN, TASK and LAK other states lie between the host's edges, so the cell's own gap is narrower. In TASK the conduction edge is another state than in the other methods.", "r²SCAN": 1.88}, {"member": "12.5% of the Al sites (1.4×10²¹ cm⁻³)", "note": "In HSE06, r²SCAN, TASK and LAK it has a moment. In HSE06, r²SCAN, TASK and LAK other states lie between the host's edges, so the cell's own gap is narrower. In TASK the conduction edge is another state than in the other methods.", "r²SCAN": 1.88}]}]}